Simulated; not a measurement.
{"formula": "CoPd2Se4", "space_group": "C2/m", "property": "orbital make-up of the electronic states", "method": {"name": "r²SCAN, with Löwdin's projections of the states", "program": "our DFT code", "known_error": "In our tests on 61 crystals, our DFT code and VASP agreed within 0.05 eV on a centre and 1 point on a share nine times in ten, but another choice of orbitals often changes a share by 10 to 60% of itself, and typically moves a centre by 0.1 eV, or by 0.3 for an early metal's d and 0.7 for a metal's p."}, "notes": ["Our DFT code projects the states on free atoms' orbitals, made orthogonal by Löwdin's method, and our own script averages over energy, so counts and shares are approximate.", "A shell's centre is the mean energy of the middle 80% of its filled states, over all its element's atoms, and its marks are the means around their 10% and 90% points. Its count includes its share of the bonds, so a formally empty shell has one too.", "Energies are from the Fermi level, and states are counted down to −12 eV, or −17 for Se 4p. A shell may have gaps between its marks, so its centre is a mean and needn't be a level. Weight in a distant band can pull a mark far out, and the centre too.", "Densities of states are of both spins, and are converged to about 5%, except beside narrow peaks and in dips. Those at the Fermi level are averaged over about 0.1 eV, so beside a steep edge they take in its tail.", "The rest of the states lies in shells that aren't named, such as most elements' outer s, or in no orbital, as between the atoms. Most metals' empty p shells aren't projected on, so their neighbours' counts and shares take in part of that weight.", "These states are calculated without spin–orbit coupling, which would split Se 4p.", "The remaining notes are on the crystal's structure and ground state.", "Without a U, r²SCAN can turn an insulating sulfide or selenide with moments into a metal, as r²SCAN did GaV₄S₈ in our tests, though most such metals had no gap in HSE06 either.", "r²SCAN can give a metal moments that are too large, or that the real one lacks, and can choose the wrong order."], "caution": "The crystal's structure or ground state is in some doubt; see the notes after the results.", "values": {"filled_shells": {"Co 3d": {"electrons_per_atom": 7.8, "centre_eV": -1.78, "lower_mark_eV": -4.1, "upper_mark_eV": -0.5}, "Pd 4d": {"electrons_per_atom": 8.9, "centre_eV": -3.54, "lower_mark_eV": -5.4, "upper_mark_eV": -1.6}, "Se 4p": {"electrons_per_atom": 4.4, "centre_eV": -3.95, "lower_mark_eV": -6.2, "upper_mark_eV": -0.9}}, "states_at_the_fermi_level_per_eV_per_atom": 0.43, "mean_states_per_eV_per_atom_in_ranges_from_the_fermi_level": {"−1.5 to 0 eV": 0.8, "−0.3 to 0 eV": 0.52, "0 to 0.3 eV": 0.51, "0 to 1.5 eV": 0.59}, "shares_at_the_fermi_level_percent": {"Se 4p": 52, "Pd 4d": 23, "Co 3d": 18, "the rest": 6}, "states_at_the_fermi_level_per_eV_per_atom_of_its_element": {"Co 3d": 0.55, "Pd 4d": 0.35, "Se 4p": 0.39}}, "structure": {"cell": {"a": 12.438, "b": 3.735, "c": 6.346, "beta": 119.51}, "sites": [["Co", "2a", 0, 0, 0], ["Pd", "4i", 0.2652, 0, 0.2904], ["Se", "4i", 0.107, 0, 0.4345], ["Se", "4i", 0.3738, 0, 0.0283]], "relaxed_in": "r²SCAN", "starting_structure": "a calculated one from the Alexandria database"}, "ground_state": {"method": "r²SCAN", "program": "our DFT code", "energy_above_hull_meV_per_atom": 95, "magnetic_order": "ferromagnetic", "kind_of_order_is_decided_in_this_method": false}, "notes_on_the_results": {"notes": ["Within 1.5 eV of the Fermi level the density of states, per eV and atom and averaged over about 0.1 eV, is highest (1.02) at −0.95 eV. Within 1.5 eV of the Fermi level it is lowest (0.43) at the Fermi level.", "The remaining notes are on the crystal's structure and ground state.", "The magnetic order is undecided, since the lowest states are too close to rank with confidence."]}, "run_times": {"this_property": ["Our DFT code, r²SCAN single point with density of states (7 atoms, 700 k-points, 4,332-point k-mesh for the density of states, spin-polarised): 3.7 min on 16 vCPUs (Intel Xeon)."]}}